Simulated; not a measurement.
{"formula": "Co2Ir3", "space_group": "R-3m", "property": "plasma frequency and Fermi velocity", "method": {"name": "r²SCAN", "program": "The DFT code and BoltzTraP2 26.3.1", "known_error": "In our tests on 28 metals, its plasma frequencies missed the measured ones by 13% in the median and were mostly too high, most of all in the magnets Fe and FeSn, at 1.7 and 2.6 times the measured."}, "notes": ["BoltzTraP2 interpolated the bands from 786 irreducible k-points. The sums over the Fermi surface are at 300 K, without spin–orbit coupling. The plasma frequency is Drude's, unscreened. All electrons are taken to have one mean free path λ, which isn't calculated. Correlations that make electrons heavier are left out.", "These are the figures of the magnetic order that is given, and can change much with that order.", "The remaining notes are on the crystal's structure and ground state.", "r²SCAN puts the magnetic metals Cr, Fe and Co too low in energy beside many of their compounds, so one that has been made can seem unstable, most of all where that element is among its competing phases.", "r²SCAN can give a metal moments that are too large, or that the real one lacks, and can choose the wrong order."], "values": {"plasma_frequency_eV": 6.48, "rms_fermi_velocity_1e5_m_per_s": 4.63, "resistivity_times_mean_free_path_1e-16_ohm_m2": 6.1, "lowest_plasma_frequency_eV": 3.65, "highest_plasma_frequency_eV": 7.51, "resistivity_times_mean_free_path_along_best_axis_1e-16_ohm_m2": 4.68, "resistivity_times_mean_free_path_along_worst_axis_1e-16_ohm_m2": 15.5}, "structure": {"cell": {"a": 2.668, "c": 31.848}, "sites": [["Co", "6c", 0, 0, 0.3991], ["Ir", "3a", 0, 0, 0], ["Ir", "6c", 0, 0, 0.2027]], "relaxed_in": "r²SCAN", "starting_structure": "a calculated one from the Alexandria database"}, "ground_state": {"method": "r²SCAN", "program": "dft", "energy_above_hull_meV_per_atom": 39, "magnetic_order": "antiferromagnetic"}, "notes_on_the_results": {"notes": ["The plasma frequency is 7.51 eV in the ab plane and 3.65 along c, with a root mean square of 6.48. On their own k-mesh, these sums have 0.98 states per eV and atom at the Fermi level.", "The resistivity times λ is 4.68 × 10⁻¹⁶ Ω m² in the ab plane and 15.5 along c, with a harmonic mean of 6.10."]}, "run_times": {"this_property": ["r²SCAN single point with band energies (5 atoms, 1,568 k-points, bands at 132 k-points, spin-polarised): 47 s on 4 vCPUs (AMD EPYC).", "r²SCAN single point with band energies, 5 runs (5 atoms, 1,568 k-points, spin-polarised): from 16 s (bands at 299 k-points) to 36 s (bands at 393 k-points) on 16 vCPUs, summing to 1.9 min.", "BoltzTraP2, band interpolation and Boltzmann transport, 3 runs (5 atoms, 20 bands): from 22 s (132 irreducible k-points) to 33 s (786 irreducible k-points) on 4 vCPUs (AMD EPYC), summing to 80 s.", "Together these used 40 vCPU-minutes."]}}